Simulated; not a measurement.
{"formula": "La3Rh4Sb4", "space_group": "Immm", "property": "Bader charges", "method": {"name": "r²SCAN, with Bader's analysis of the density", "program": "our DFT code", "known_error": "In our tests on over 100 crystals, our DFT code's and VASP's mean charges of an element differed by 0.01 e in the median, and by about 0.3 e at most, in perchlorates, where our DFT code's match a calculation with all the electrons."}, "notes": ["Sites are numbered by element in the order of the structure's list, and are given only where an element's atoms differ by 0.05 e or more.", "A Bader charge is not an oxidation state: in a salt it's usually smaller, and in an alloy it also counts how the atoms share the space.", "Our own script averages the atoms' charges, and gives any maximum of the density on a bond between two like atoms of a non-metal or metalloid to those atoms.", "Electrons between the atoms, as in an electride, count as an atom's unless the density has a maximum there.", "The values leave out spin–orbit coupling."], "values": {"mean_charges_e": {"La": 1.58, "Rh": -0.83, "Sb": -0.35}, "charges_of_unlike_sites_e": {"Rh1": -0.62, "Rh2": -1.04, "Sb1": -0.67, "Sb2": -0.04}, "mean_basin_volumes_Å3": {"La": 22.5, "Rh": 22.5, "Sb": 25.4}}, "structure": {"cell": {"a": 4.284, "b": 4.474, "c": 27.021}, "sites": [["La", "2a", 0, 0, 0], ["La", "4j", 0.5, 0, 0.3526], ["Rh", "4i", 0, 0, 0.2505], ["Rh", "4j", 0.5, 0, 0.0997], ["Sb", "4i", 0, 0, 0.446], ["Sb", "4j", 0.5, 0, 0.1951]], "relaxed_in": "r²SCAN", "starting_structure": "a calculated one from the Open Quantum Materials Database"}, "ground_state": {"method": "r²SCAN", "program": "our DFT code", "energy_above_hull_meV_per_atom": 13, "magnetic_order": "none"}, "run_times": {"this_property": ["Our DFT code, r²SCAN single point with Bader charges (11 atoms, 400 k-points): 16 s on 16 vCPUs (AMD EPYC)."]}}